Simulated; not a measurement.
{"formula": "Y5NS5", "space_group": "C2/m", "property": "Bader charges", "method": {"name": "r²SCAN, with Bader's analysis of the density", "program": "our DFT code", "known_error": "In our tests on over 100 crystals, our DFT code's and VASP's mean charges of an element differed by 0.01 e in the median, and by about 0.3 e at most, in perchlorates, where our DFT code's match a calculation with all the electrons."}, "notes": ["Sites are numbered by element in the order of the structure's list, and are given only where an element's atoms differ by 0.05 e or more.", "A Bader charge is not an oxidation state: in a salt it's usually smaller, and in an alloy it also counts how the atoms share the space.", "Our own script averages the atoms' charges, and gives any maximum of the density on a bond between two like atoms of a non-metal or metalloid to those atoms.", "Electrons between the atoms, as in an electride, count as an atom's unless the density has a maximum there."], "values": {"mean_charges_e": {"Y": 1.88, "N": -2.05, "S": -1.47}, "charges_of_unlike_sites_e": {"Y1": 1.84, "Y2": 1.9, "Y3": 1.89, "S1": -1.4, "S2": -1.49, "S3": -1.49}, "mean_basin_volumes_Å3": {"Y": 14.6, "N": 19.6, "S": 28.9}}, "structure": {"cell": {"a": 12.162, "b": 5.422, "c": 7.582, "beta": 108.52}, "sites": [["Y", "2a", 0, 0, 0], ["Y", "4i", 0.3451, 0, 0.6853], ["Y", "4i", 0.3513, 0, 0.1589], ["N", "2b", 0, 0.5, 0], ["S", "2d", 0, 0.5, 0.5], ["S", "4i", 0.1675, 0, 0.8343], ["S", "4i", 0.1743, 0, 0.331]], "relaxed_in": "r²SCAN", "starting_structure": "a calculated one from the Alexandria database"}, "ground_state": {"method": "r²SCAN", "program": "our DFT code", "energy_above_hull_meV_per_atom": 68, "magnetic_order": "none"}, "run_times": {"this_property": ["Our DFT code, r²SCAN single point with Bader charges (11 atoms, 432 k-points): 22 s on 16 vCPUs (Intel Xeon)."]}}